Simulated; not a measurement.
{"formula": "La5CoIrAu2", "space_group": "Cmc2_1", "property": "orbital make-up of the electronic states", "method": {"name": "r²SCAN, with Löwdin's projections of the states", "program": "our DFT code", "known_error": "In our tests on 61 crystals, our DFT code and VASP agreed within 0.05 eV on a centre and 1 point on a share nine times in ten, but another choice of orbitals often changes a share by 10 to 60% of itself, and typically moves a centre by 0.1 eV, or by 0.3 for an early metal's d and 0.7 for a metal's p."}, "notes": ["Our DFT code projects the states on free atoms' orbitals, made orthogonal by Löwdin's method, and our own script averages over energy, so counts and shares are approximate.", "A shell's centre is the mean energy of the middle 80% of its filled states, over all its element's atoms, and its marks are the means around their 10% and 90% points. Its count includes its share of the bonds, so a formally empty shell has one too.", "Energies are from the Fermi level, and states are counted down to −12 eV, or −17 for La 5d. A shell may have gaps between its marks, so its centre is a mean and needn't be a level. Weight in a distant band can pull a mark far out, and the centre too.", "Densities of states are of both spins, and are converged to about 5%, except beside narrow peaks and in dips. Those at the Fermi level are averaged over about 0.1 eV, so beside a steep edge they take in its tail.", "The rest of the states lies in shells that aren't named, such as most elements' outer s, or in no orbital, as between the atoms. Most metals' empty p shells aren't projected on, so their neighbours' counts and shares take in part of that weight.", "The d shell of La is wide enough to take in part of the neighbours' states, so its weight in the filled states and at the Fermi level can be too high.", "The f shell of La is empty in the free atom, so its count is mixed in from other states, and its weight in the filled states and at the Fermi level depends much on the projection.", "These states are calculated without spin–orbit coupling, which would split Au 5d and Ir 5d.", "The remaining notes are on the crystal's structure and ground state.", "r²SCAN puts the magnetic metals Cr, Fe and Co too low in energy beside many of their compounds, so one that has been made can seem unstable, most of all where that element is among its competing phases."], "structure": {"cell": {"a": 4.465, "b": 17.721, "c": 12.513}, "sites": [["La", "4a", 0, 0.0023, 0], ["La", "4a", 0, 0.1477, 0.2622], ["La", "4a", 0, 0.1943, 0.6238], ["La", "4a", 0, 0.2059, 0.921], ["La", "4a", 0, 0.4707, 0.2515], ["Co", "4a", 0, 0.0775, 0.7777], ["Ir", "4a", 0, 0.3037, 0.2738], ["Au", "4a", 0, 0.3772, 0.5788], ["Au", "4a", 0, 0.3863, 0.9493]], "relaxed_in": "r²SCAN", "starting_structure": "a calculated one from the Alexandria database"}, "values": {"filled_shells": {"La 5d": {"electrons_per_atom": 2.2, "centre_eV": -2.06, "lower_mark_eV": -4.7, "upper_mark_eV": -0.3}, "La 4f": {"electrons_per_atom": 0.2, "centre_eV": -1.85, "lower_mark_eV": -4.3, "upper_mark_eV": -0.2}, "Co 3d": {"electrons_per_atom": 7.9, "centre_eV": -1.75, "lower_mark_eV": -2.8, "upper_mark_eV": -1.1}, "Ir 5d": {"electrons_per_atom": 7.9, "centre_eV": -2.82, "lower_mark_eV": -3.5, "upper_mark_eV": -2.0}, "Au 5d": {"electrons_per_atom": 9.6, "centre_eV": -4.96, "lower_mark_eV": -5.2, "upper_mark_eV": -4.7}}, "states_at_the_fermi_level_per_eV_per_atom": 0.78, "mean_states_per_eV_per_atom_in_ranges_from_the_fermi_level": {"−1.5 to 0 eV": 0.74, "−0.3 to 0 eV": 0.77, "0 to 0.3 eV": 0.88, "0 to 1.5 eV": 1.12}, "shares_at_the_fermi_level_percent": {"La 5d": 63, "La 4f": 7, "Co 3d": 6, "Ir 5d": 3, "Au 5d": 1, "the rest": 20}, "states_at_the_fermi_level_per_eV_per_atom_of_its_element": {"La 5d": 0.88, "La 4f": 0.094, "Co 3d": 0.45, "Ir 5d": 0.18, "Au 5d": 0.044}}, "ground_state": {"method": "r²SCAN", "program": "our DFT code", "energy_above_hull_meV_per_atom": 95, "magnetic_order": "none"}, "notes_on_the_results": {"notes": ["Within 1.5 eV of the Fermi level the density of states, per eV and atom and averaged over about 0.1 eV, is highest (1.56) at the upper end of that range. Within 1.5 eV of the Fermi level it is lowest (0.40) at −0.85 eV."]}, "run_times": {"this_property": ["Our DFT code, r²SCAN single point with density of states (18 atoms, 192 k-points, 1,350-point k-mesh for the density of states): 14 min on 16 vCPUs (Intel Xeon)."]}}